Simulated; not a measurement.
{"formula": "Rb2ScSi4O10F", "space_group": "I4/m", "property": "Seebeck coefficient against doping and temperature", "of": {"carriers": "holes"}, "method": {"name": "Boltzmann equation at a constant relaxation time, on HSE06's bands with spin–orbit coupling, as our own script fitted them to its levels and r²SCAN's", "program": "The DFT code and BoltzTraP2 26.3.1", "known_error": "In our only tests with gaps over 1 eV in r²SCAN, on three oxides and TiCoSb, whose gaps reach 2.2 eV, it fell short of all 14 measured coefficients, typically by a third."}, "notes": ["BoltzTraP2 interpolated the bands from 135 k-points that symmetry leaves distinct, and misses further points near the edges by about 2 meV.", "Each mass is that of one parabolic band with as many holes and the same conductivity or Seebeck coefficient.", "The values without an axis are for grains of all orientations side by side.", "While one sign of carrier conducts, the coefficient depends on how the relaxation time changes with energy, and not on its length. The second set of values has scattering in proportion to the density of states, which in doped crystals missed measurements by more, nearly always falling short, and sometimes had the wrong sign.", "The highest power factor is sought among the dopings of 10¹⁷ to 10²¹ per cm³ that give the coefficient the carriers' own sign, and leave the Fermi level within 0.5 eV of the gap.", "Doping only moves the Fermi level in the static crystal's bands, which is crude at 10²¹ per cm³. Phonon drag and polarons are left out, and whether the crystal can be so doped or so heated isn't calculated.", "The remaining notes are on the crystal's structure and ground state.", "The gap in r²SCAN is typically 20 to 30% too narrow, by our tests."], "structure": {"cell": {"a": 11.3, "c": 8.328}, "sites": [["Rb", "8h", 0.1866, 0.191, 0], ["Sc", "4e", 0, 0, 0.2572], ["Si", "16i", 0.009, 0.6863, 0.3097], ["O", "8h", 0.1794, 0.4582, 0], ["O", "16i", 0.0006, 0.8164, 0.2415], ["O", "16i", 0.1156, 0.3849, 0.284], ["F", "2a", 0, 0, 0], ["F", "2b", 0, 0, 0.5]], "relaxed_in": "r²SCAN", "starting_structure": "a measured one from the Crystallography Open Database"}, "values": {"net_doping_per_cm3": [1e+18, 1e+19, 1e+20, 1e+21], "seebeck_coefficient_microvolt_per_K": {"300 K": [696, 498, 301, 115], "600 K": [752, 554, 355, 156], "900 K": [778, 579, 380, 180]}, "seebeck_coefficient_with_scattering_by_density_of_states_microvolt_per_K": {"300 K": [641, 443, 248, 74], "600 K": [723, 524, 327, 137], "900 K": [762, 564, 366, 170]}, "seebeck_coefficient_by_axis_microvolt_per_K": {"a": {"300 K": [696, 498, 301, 114], "600 K": [751, 553, 354, 154], "900 K": [776, 577, 379, 177]}, "c": {"300 K": [688, 490, 295, 122], "600 K": [761, 563, 365, 170], "900 K": [801, 602, 404, 208]}}, "conductivity_over_relaxation_time_1e18_per_ohm_m_s": {"300 K": [0.007, 0.07, 0.69, 6.0], "600 K": [0.005, 0.05, 0.49, 4.3], "900 K": [0.0036, 0.036, 0.36, 3.2]}, "conductivity_over_relaxation_time_by_axis_1e18_per_ohm_m_s": {"a": {"300 K": [0.0098, 0.098, 0.97, 8.5], "600 K": [0.007, 0.069, 0.69, 6.0], "900 K": [0.0051, 0.051, 0.5, 4.5]}, "c": {"300 K": [0.0014, 0.014, 0.13, 1.1], "600 K": [0.00098, 0.0098, 0.097, 0.86], "900 K": [0.00077, 0.0077, 0.077, 0.71]}}, "fermi_level_below_the_valence_band_top_eV": {"300 K": [-0.15, -0.09, -0.03, 0.05], "600 K": [-0.35, -0.24, -0.11, 0.02], "900 K": [-0.58, -0.4, -0.22, -0.03]}, "conductivity_mass_in_electron_masses": {"300 K": [4.0, 4.0, 4.1, 4.7], "600 K": [5.7, 5.7, 5.8, 6.6], "900 K": [7.7, 7.7, 7.8, 8.8]}, "seebeck_mass_in_electron_masses": {"300 K": [4.8, 4.8, 4.8, 4.3], "600 K": [3.7, 3.7, 3.7, 3.2], "900 K": [3.0, 3.0, 3.0, 2.7]}, "highest_power_factor_over_relaxation_time_1e10_W_per_m_K2_s": {"300 K": 9.3, "600 K": 11, "900 K": 10}, "doping_at_that_power_factor_per_cm3": {"300 K": 5e+20, "600 K": 7e+20, "900 K": 8e+20}, "seebeck_coefficient_at_that_power_factor_microvolt_per_K": {"300 K": 172, "600 K": 192, "900 K": 200}, "gap_of_these_bands_eV": 6.61}, "ground_state": {"method": "r²SCAN", "program": "dft", "energy_above_hull_meV_per_atom": 0, "magnetic_order": "none"}, "notes_on_the_results": {"notes": ["The bands are r²SCAN's, corrected by a fit to HSE06's own levels at 58 k-points. Near the edges the fit misses a point that is left out of it by about 21 meV, on average.", "The bands have a gap of 6.61 eV, against a gap of 5.48 eV in r²SCAN with spin–orbit coupling.", "Within 0.3 eV of their top, the valence bands have maxima at the zone-boundary point k = (1, 0, 0) (one valley), at Γ (one valley, 0.09 eV lower) and at a point near k = (0.4, 0.3, 0) (4 valleys, 0.28 eV lower). Here k is in the reciprocal axes of the conventional cell. Valleys with a barrier of under 15 meV between them count as one."]}, "run_times": {"this_property": ["r²SCAN+SOC single point with band energies, 7 runs (36 atoms, 3×3×3 k-mesh): from 10 s (bands at 5 k-points) to 91 s (bands at 46 k-points) on 16 vCPUs, summing to 5.2 min.", "Gaussian-process model of a hybrid's correction to the bands, 5 runs: 1 to 4 s each on 4 vCPUs (Intel Xeon), summing to 11 s.", "HSE06+SOC single point with band energies, 9 runs (36 atoms, 2×2×2 k-mesh, bands at 6 k-points, light settings): 99 s to 2.6 min each on 32 vCPUs (Intel Xeon), summing to 19 min.", "BoltzTraP2, band interpolation and Boltzmann transport (36 atoms, 23 bands, 135 irreducible k-points): 4 s on 4 vCPUs (Intel Xeon).", "BoltzTraP2, band interpolation and search for valleys (36 atoms, 23 bands, 135 irreducible k-points): 2 s on 4 vCPUs (Intel Xeon).", "Together these used 11 vCPU-hours."]}}